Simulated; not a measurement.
{"formula": "Ba4As2BrCl", "space_group": "P2/m", "property": "effective masses", "method": {"name": "r²SCAN+rVV10 without spin–orbit coupling or phonons, as the bare bands' conductivity masses, averaged over each edge's carriers at 300 K", "program": "The DFT code and BoltzTraP2 26.3.1", "known_error": "We have no test on bands as narrow as its holes', whose masses depend strongly on the functional, and whose real carriers often hop as small polarons, while in our tests the electrons' masses of 12 semiconductors were 8% off HSE06's."}, "notes": ["A carrier's mass is the harmonic mean over directions.", "The distance to the next band is the least at one k-point, among the states within 0.1 eV of the edge.", "Coordinates of k are in the reciprocal axes of the conventional cell.", "The remaining notes are on the crystal's structure and ground state.", "The gap in r²SCAN+rVV10 is typically 20 to 30% too narrow, by our tests."], "values": {"electron_mass_mₑ": 0.46, "electron_masses_by_direction_mₑ": {"at 2° from the normal to the ab plane": 0.45, "along b": 0.47, "at 2° from a": 0.48}, "electron_density_of_states_mass_mₑ": 1.1, "effective_density_of_conduction_states_at_300_K_per_cm3": 2.7e+19, "conduction_bottom_at": "zone-boundary point k = (0.5, 0.5, −0.5)", "distance_to_the_next_conduction_band_eV": 0.0, "hole_mass_mₑ": 3.4, "hole_masses_by_direction_mₑ": {"along b": 1.8, "at 6° from a": 3.9, "at 6° from the normal to the ab plane": 11}, "hole_density_of_states_mass_mₑ": 7.3, "effective_density_of_valence_states_at_300_K_per_cm3": 4.9e+20, "valence_top_at": "Γ", "distance_to_the_next_valence_band_eV": 0.01}, "structure": {"cell": {"a": 8.218, "b": 4.744, "c": 8.076, "beta": 109.82}, "sites": [["Ba", "2m", 0.2608, 0, 0.7751], ["Ba", "2n", 0.2446, 0.5, 0.2266], ["As", "1a", 0, 0, 0], ["As", "1e", 0.5, 0.5, 0], ["Br", "1f", 0, 0.5, 0.5], ["Cl", "1g", 0.5, 0, 0.5]], "relaxed_in": "r²SCAN+rVV10", "starting_structure": "a calculated one from the Alexandria database"}, "ground_state": {"method": "r²SCAN+rVV10", "program": "dft", "energy_above_hull_meV_per_atom": 3, "magnetic_order": "none"}, "notes_on_the_results": {"notes": ["The conduction band comes within 0.02 eV of its bottom at Γ too.", "Two bands meet at the conduction bottom, to within 5 meV."]}, "run_times": {"this_property": ["r²SCAN+rVV10 single point with band energies, 6 runs (8 atoms, 32 k-points): from 11 s (bands at 63 k-points) to 32 s (bands at 320 k-points) on 16 vCPUs (Intel Xeon), summing to 2.2 min.", "BoltzTraP2, band interpolation and Boltzmann transport (8 atoms, 6 bands, 628 irreducible k-points): 32 s on 4 vCPUs (AMD EPYC).", "Together these used 38 vCPU-minutes."]}}